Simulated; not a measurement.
{"formula": "LaPt2AlSi", "space_group": "P4/nmm", "property": "optical response and colour of a metal", "method": {"name": "r²SCAN", "program": "dft", "known_error": "In our tests on 21 metals, its reflectance near 633 nm missed the measured one by 4 percentage points in the median, but by 19 to 28 in copper, TiN and AuAl₂, and in an earlier test by 38 in VN."}, "notes": ["The spectrum is that of independent particles, without local fields or spin–orbit coupling. The free electrons' damping isn't calculated, but taken as 0.1 eV. The transitions between bands are smeared by 0.1 eV, and their lifetimes, which would smooth peaks and dips, are left out.", "A reflectance is a flat surface's at normal incidence, and the colour is that of its mirror reflection in daylight. They and ε are means over polarisations. The film is free-standing and has that mean ε, and the sunlight is AM1.5G. The sphere is far smaller than the wavelength, and a value for a range is a mean over photon energy.", "r²SCAN misplaces the f levels of La, so the transitions from or to them are unreliable.", "The lowest plasmon is taken as the first energy at which ε₁ rises through zero with an ε₂ under 2, or under 5 if that zero is sharp. The strongest peak of energy loss can lie far higher. Over 8 eV ε₁ often grazes zero, so the plasmon can be many eV wide, and another zero could have counted. Its energy hasn't been tested against measurement."], "structure": {"origin_choice": 2, "cell": {"a": 4.295, "c": 10.225}, "sites": [["La", "2c", 0.25, 0.25, 0.2476], ["Pt", "2a", 0.75, 0.25, 0], ["Pt", "2c", 0.25, 0.25, 0.638], ["Al", "2b", 0.75, 0.25, 0.5], ["Si", "2c", 0.25, 0.25, 0.875]], "relaxed_in": "r²SCAN", "starting_structure": "a calculated one from the Open Quantum Materials Database"}, "values": {"unscreened_plasma_energy_of_free_electrons_eV": 4.6, "least_unscreened_plasma_energy_over_polarisations_eV": 3.2, "polarisation_of_plasmon_and_onset": "across c", "lowest_plasmon_eV": 15.31, "interband_onset_eV": null, "reflectance_percent": {"450 nm": 39, "550 nm": 46, "633 nm": 51, "650 nm": 53}, "permittivity_at_633_nm": {"ε1": -3.6, "ε2": 9.9}, "interband_ε2": {"0.5 eV": 83, "0.75 eV": 56, "1 eV": 25, "1.25 eV": 15, "1.5 eV": 14, "2 eV": 9.5, "3 eV": 9.1, "5 eV": 8.5}, "plasmonic_quality_−ε1/ε2_at_633_nm": 0.36, "colour_CIELAB": {"L*": 74, "a*": 1, "b*": 9, "C*": 9}, "sunlight_absorbed_by_an_opaque_piece_percent": 40, "daylight_through_a_10_nm_film_percent": 41, "width_of_hyperbolic_range_eV": 0.0, "absorption_of_a_small_sphere_in_water_um2_per_um3": {"400 to 700 nm": 24, "700 to 1350 nm": 7.3}, "mean_interband_ε2_from_800_to_2500_nm": 35}, "ground_state": {"method": "r²SCAN", "program": "dft", "energy_above_hull_meV_per_atom": 0, "magnetic_order": "none"}, "notes_on_the_results": {"notes": ["The free electrons' plasma energy is 4.60 eV (5.2 across c and 3.2 along c). The plasmon is given for light polarised across c, where the crystal conducts best. That polarisation's ε₁ first rises through zero at 1.98 eV, but with an ε₂ of 9.8 that is too damped to count as a plasmon. The lowest zero that is sharp, or has little loss, is the plasmon at 15.31 eV.", "Up to 8 eV, the mean ε₂ of the transitions between bands has a local peak of 9.0 at 4.2 eV. For light polarised across c, the ε₂ of the transitions between bands is already over 1 at 0.3 eV, the lowest energy that is looked at, so no onset is given. A clear window, in which it stays under 1 just above the plasmon, is looked for only where the plasmon lies under 5 eV.", "At 633 nm, by axis, ε is −0.38 + 9.7i across c and −10 + 10i along c. Depending on the polarisation, it reflects 43% across c and 68% along c, a contrast of 25 points.", "The absorption of a small sphere of it in water has no strong, clear peak between 0.5 and 5 eV. The sphere's plasmon needs ε₁ near −3.5 and a small ε₂.", "From 5.89 eV to 6.69 eV, ε₁ is negative for one polarisation and positive for another, and that is the widest of several such stretches. But to count as hyperbolic it has to be larger in size than ε₂ in both, and no such range is 0.05 eV wide. Within that stretch it comes nearest at 6.12 eV, where ε is 1.2 + 7.0i across c and −2.0 + 8.9i along c."]}, "run_times": {"this_property": ["r²SCAN single point with independent-particle optics (10 atoms, 294 k-points, 99 empty bands, k·p interpolation between the k-points): 28 min on 4 vCPUs (AMD EPYC)."]}}